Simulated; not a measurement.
{"formula": "BaSr2GaO", "space_group": "P4/mmm", "property": "electric field gradients and quadrupole couplings", "method": {"name": "r²SCAN+rVV10", "program": "dft", "known_error": "In our tests on 74 crystals, none a known magnet or with a U, 83 quadrupole couplings lay typically 10% from the measured ones, but small ones can be far off, and in four salts with nearly degenerate d orbitals Fe's Mössbauer splittings were mostly 1.6 to 3 times too large."}, "notes": ["The gradients are for atoms at rest. Vzz is the tensor's principal value of largest size. A coupling is the size of eQVzz/h, for the isotope's tabulated quadrupole moment Q (Stone, IAEA, INDC(NDS)-0833, 2021).", "The remaining notes are on the crystal's structure and ground state.", "r²SCAN+rVV10 can give a metal moments that are too large, or that the real one lacks, and can choose the wrong order."], "caution": "Some of these results are doubtful; see the notes after them.", "structure": {"cell": {"a": 5.091, "c": 5.444}, "sites": [["Ba", "1a", 0, 0, 0], ["Sr", "2e", 0, 0.5, 0.5], ["Ga", "1c", 0.5, 0.5, 0], ["O", "1b", 0, 0, 0.5]], "relaxed_in": "r²SCAN+rVV10", "starting_structure": "a calculated one from the Alexandria database"}, "values": {"sites": {"Ba": {"Vzz_1e21_V_per_m2": -9.17, "asymmetry": 0.47, "isotope": "137Ba", "quadrupole_coupling_size_MHz": 52.4, "highest_NQR_line_MHz": 27.1}, "Sr": {"Vzz_1e21_V_per_m2": -10.2, "asymmetry": 0.08, "isotope": "87Sr", "quadrupole_coupling_size_MHz": 75.5, "highest_NQR_line_MHz": 12.6}, "Ga": {"Vzz_1e21_V_per_m2": 3.93, "asymmetry": 0.78, "Vzz_axis": "at right angles to c (towards a neighbouring Ba)", "isotope": "69Ga", "quadrupole_coupling_size_MHz": 16.3, "highest_NQR_line_MHz": 8.91}, "O": {"Vzz_1e21_V_per_m2": -0.74, "asymmetry": 0.12, "isotope": "17O", "quadrupole_coupling_size_MHz": 0.459, "highest_NQR_line_MHz": 0.137}}}, "ground_state": {"method": "r²SCAN+rVV10", "program": "dft", "energy_above_hull_meV_per_atom": 61, "magnetic_order": "antiferromagnetic"}, "notes_on_the_results": {"notes": ["By Löwdin's projections, Ga's p orbital along the axis of Vzz holds 0.69 electrons, and the two across it 0.85 each on average. These counts move charge from anions to cations, so they compare only between sites with like neighbours, and to about 0.03 electron. In our tests an imbalance of under 0.2 electron followed the gradient poorly.", "At Ba, Sr and O, a coarser mesh of k-points may change the gradient by up to a quarter, or by 0.04 × 10²¹ V/m² where it is small.", "The gradients are those of the magnetic state, whose order, uneven filling of the orbitals or slight distortion can give a site a gradient or an asymmetry that the structure's symmetry forbids. Where it makes a site's atoms differ, the largest is given. Vzz runs from −10.2 to −9.7 at Sr. An NQR line leaves out the hyperfine field of that order, which would split it.", "The remaining notes are on the crystal's structure and ground state.", "In its magnetic order, a distortion strains the crystal by up to 0.8% and shifts atoms by up to 0.01 Å, which is averaged out in the structure that is given."]}, "run_times": {"this_property": ["r²SCAN+rVV10 single point with electric field gradients, 2 runs (20 atoms, spin-polarised): 65 s (180 k-points) and 2.0 min (378 k-points) on 16 vCPUs (AMD EPYC).", "r²SCAN+rVV10 single point (20 atoms, 192 k-points, spin-polarised): 97 s on 16 vCPUs (AMD EPYC).", "Together these used 75 vCPU-minutes."]}}